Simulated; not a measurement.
{"formula": "Cs5FeO4", "space_group": "P2_1/c", "property": "surface energy and band edges", "of": {"face": "(0 1 0)", "termination": "Cs, with Cs at 0.33 Å and Cs at 0.78 Å beneath it as cut"}, "method": {"name": "r²SCAN+U+rVV10 (U = 2.5 eV on Fe) on a slab, with HSE06 for the band edges that are marked so", "program": "dft", "known_error": "Magnets with a gap are untested, and on ten faces of other crystals ionisation energies were on average 0.8 eV too low in r²SCAN and 0.4 eV off in HSE06, and up to 1.7 and 1.1 too low. No slab in those tests had a U."}, "notes": ["The slab was started in the crystal's magnetic order, and no other was tried at the face.", "The moments are sizes, for each element's outermost atoms, however deep those lie. Each is within a sphere whose radius is about 0.4 of its atom's shortest bond, so a change in that bond at the face changes the value by that alone.", "The cut breaks 12.5 Cs–O (3.06 to 3.69 Å) bonds per nm², for the two new faces together.", "With a U, the d or f electrons at a face may have several states, and no other was sought.", "The slab is bare and stoichiometric. A learned potential (PET-OMat) chose its cut and starting positions, from which r²SCAN+U+rVV10 relaxed it, with its middle held. A reconstruction may have been missed.", "The remaining notes are on the crystal's structure and ground state.", "In our tests on oxides, the gap in r²SCAN with a U missed measured ones by 0.5 eV on average, and was about as often too wide as too narrow.", "r²SCAN+U+rVV10 can choose the wrong magnetic order, or give one to a crystal that really has none."], "caution": "Some of these results are doubtful; see the notes after them.", "structure": {"cell": {"a": 11.309, "b": 12.618, "c": 7.189, "beta": 99.65}, "sites": [["Cs", "4e", 0.0037, 0.1399, 0.4234], ["Cs", "4e", 0.1319, 0.0721, 0.9507], ["Cs", "4e", 0.2667, 0.7014, 0.5033], ["Cs", "4e", 0.3525, 0.175, 0.6766], ["Cs", "4e", 0.4955, 0.5762, 0.2475], ["Fe", "4e", 0.2465, 0.5327, 0.8921], ["O", "4e", 0.1102, 0.5975, 0.7453], ["O", "4e", 0.2299, 0.5358, 0.1517], ["O", "4e", 0.258, 0.1135, 0.3215], ["O", "4e", 0.3901, 0.6065, 0.8586]], "relaxed_in": "r²SCAN+U+rVV10 (U = 2.5 eV on Fe)", "starting_structure": "a calculated one from the Materials Project", "slab": {"atoms": 80, "thickness_A": 25.2, "surface_cell": {"a": 7.19, "b": 11.31, "gamma": 99.7}}}, "values": {"surface_energy_J_per_m2": 0.24, "ionisation_energy_eV": 1.67, "electron_affinity_eV": -0.46, "ionisation_energy_hse06_eV": 2.21, "electron_affinity_hse06_eV": -0.76, "tensile_surface_stress_averaged_over_directions_N_per_m": 0.4, "outer_atoms_move_out_from_slab_middle_A": {"Cs": -0.01}, "moment_within_spheres_of_topmost_atoms_μB": {"Fe": 3.7}, "their_moment_within_spheres_in_the_crystal_μB": {"Fe": 3.69}}, "ground_state": {"method": "r²SCAN+U+rVV10", "program": "dft", "energy_above_hull_meV_per_atom": 0, "magnetic_order": "ferrimagnetic", "kind_of_order_is_decided_in_this_method": false}, "notes_on_the_results": {"notes": ["The ionisation energy lies outside the usual range, so it may be wrong.", "The slab's lowest empty level lies 1.1 eV below the crystal's conduction band. It isn't counted as a state of the face, since it is bound by under 0.7 eV, if at all, and so probably spreads into the vacuum.", "The remaining notes are on the crystal's structure and ground state.", "The magnetic order is undecided, since the lowest states are too close to rank with confidence.", "The gap depends on the order: in r²SCAN+U+rVV10 and on the same k-points, another state, with opposed spins and no net moment, has a gap that is 0.06 eV wider."]}, "run_times": {"this_property": ["The learned potential PET-OMat, first guess at the structure, which DFT may not use (40 atoms): 9 s on 4 vCPUs (Intel Xeon).", "The learned potential PET-OMat, screening and relaxations of candidate slabs, 4 runs: from 2.1 min (at most 96 atoms, 1 face) to 12 min (at most 200 atoms, 7 faces) on 16 vCPUs (AMD EPYC), summing to 25 min.", "r²SCAN+U+rVV10 relaxation in a fixed cell, 5 runs (spin-polarised, cell with vacuum): from 71 s (40 atoms, 6 k-points, 6 steps) to 3.3 min (80 atoms, 6 k-points, 6 steps) on 16 vCPUs (AMD EPYC), summing to 11 min.", "r²SCAN+U+rVV10 relaxation in a fixed cell (120 atoms, 8 k-points, spin-polarised, cell with vacuum, 10 steps): 12 min on 32 vCPUs (Intel Xeon).", "r²SCAN+U+rVV10 single point, 12 runs (spin-polarised): from 28 s (40 atoms, 18 k-points) to 6.0 min (120 atoms, 8 k-points, cell with vacuum) on 16 vCPUs, summing to 20 min.", "r²SCAN+U+rVV10 single point with band energies, 4 runs (spin-polarised): from 29 s (40 atoms, 12 k-points, bands at 1 k-point) to 13 min (120 atoms, 8 k-points, bands at 17 k-points, cell with vacuum) on 16 vCPUs (AMD EPYC), summing to 25 min.", "HSE06 single point with band energies (40 atoms, 6 k-points, bands at 3 k-points, spin-polarised): 5.6 min on 32 vCPUs (Intel Xeon).", "HSE06 single point, 2 runs (40 atoms, spin-polarised, cell with vacuum): 1.9 min (4 k-points) and 4.4 min (6 k-points) on 16 vCPUs (AMD EPYC).", "Together these used 33 vCPU-hours.", "These runs were for 3 cuts of its faces together."]}}